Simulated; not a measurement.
{"material": "amorphous Ge₂₃In₉Sb₅Se₆₃", "family": "selector and phase-change alloys", "design": {"base": "Se", "second": "Sb", "second_percent": 5, "third": "Ge", "third_percent": 23, "fourth": "In", "fourth_percent": 9}, "nominal_atomic_percent": {"Ge": 23.0, "In": 9.0, "Sb": 5.0, "Se": 63.0}, "method": "One cell of this glass, which learned potentials quenched from the melt and DFT then relaxed. One cell's values scatter about the glass's. The melts were cooled under a load, which was chosen to bring six trial glasses near their measured densities. So fast a quench leaves more disorder than a real glass has, and the composition may really crystallise or unmix. VASP then calculated the cells in r²SCAN+rVV10 at one k-point, without spin. A cell counts as relaxed if no force is over 0.15 eV/Å. A learned potential proposes how the ions follow a strain or a field, and directions in which it slides are pinned. That can leave one cell's modulus a fifth too high. The moduli are Voigt's averages, an upper bound. Neighbours are counted within 0.4 Å of the sum of their covalent radii but not across four-membered rings, and their means are over the atoms. The mean bond length averages each kind of bond's median. The formation energy is from the elements' crystals and molecules, whose runs had their own cutoff and k-meshes, with no correction. The electrons' responses are plain r²SCAN's. The spectrum is of independent electrons on a finer mesh, with the empty bands raised by HSE06's shift. Tauc's line is fitted where α is 100,000 to 400,000 per cm. The index is at 1550 nm, from that spectrum alone. The index leaves out the defects' absorption, below the Tauc gap or under 0.25 eV in r²SCAN. A nearly gapless cell's index can be a fifth from the others'.", "check_against_measurements": {"summary": "Against measurements on chalcogenide films and glasses, this method's mean error, and its root-mean-square error in a change, were: density 3% low and 4% (32 cases, and 1 with no value); Young's modulus 14% low and 20% (32 cases); index 7% high and 11% (18 cases); dielectric constant κ 4% high and 24% (8 cases, and 2 with no value); Tauc gap 22% low and 29% (27 cases). Over amorphous materials of all sorts, they were 1% high and 2% for 50 bond lengths, and 1% high and 13% for 53 coordination numbers. Between like materials the Tauc gap did no better than predicting no change. There were too few cases to judge dielectric constant κ. No formation energy or thermal conductivity was compared.", "properties": {"density": {"bar": "met", "least_change_taken_as_resolved": "10%"}, "Young's modulus": {"bar": "missed, with an error in a change of 20%, against a bar of 13% and 44% for predicting no change", "least_change_taken_as_resolved": "22%"}, "refractive index": {"bar": "missed, with an error in a change of 11%, against a bar of 3.5% and 22% for predicting no change", "least_change_taken_as_resolved": "13%"}, "mean bond length": {"bar": "missed, with an error in a change of 2.7% among films, against a bar of 2% and 22% for predicting no change", "least_change_taken_as_resolved": "4%"}, "mean coordination number": {"bar": "missed, with an error in a change of 13% (15% among films), against a bar of 10% and 69% for predicting no change", "least_change_taken_as_resolved": "17%"}}, "failed": {"Tauc gap, between like materials": "an error in a change of 29%, against a bar of 9% and 24% for predicting no change"}}, "atoms_in_the_cell": {"Ge": 23, "In": 9, "Sb": 5, "Se": 63}, "density_g_per_cm3": 4.797, "youngs_modulus_gpa": 21.43, "mean_coordination": 2.88, "mean_bond_length_angstrom": 2.499, "formation_energy_ev_per_atom": -0.274, "bulk_modulus_gpa": 19.55, "shear_modulus_gpa": 8.134, "failures": [], "structure_from_the_learned_potential": {"cubic_cell_side_angstrom": 14.191, "positions_angstrom": {"Ge": [[0.536, 12.131, 5.162], [11.533, 0.763, 10.192], [4.918, 11.481, 13.748], [7.37, 10.548, 2.09], [7.744, 12.944, 4.766], [0.297, 10.708, 1.928], [6.048, 6.225, 7.207], [3.427, 11.55, 10.365], [11.332, 1.197, 5.661], [7.659, 1.73, 11.127], [10.998, 11.513, 10.283], [2.639, 0.165, 5.23], [13.294, 2.857, 8.328], [10.158, 1.54, 13.913], [8.269, 8.224, 13.66], [4.758, 4.887, 2.214], [4.232, 2.749, 4.94], [7.686, 9.615, 6.902], [11.58, 10.98, 5.261], [8.196, 5.054, 9.395], [3.982, 9.298, 8.363], [13.565, 0.888, 0.128], [3.395, 5.605, 13.75]], "In": [[5.146, 8.17, 1.191], [0.412, 7.317, 0.969], [13.933, 8.153, 4.646], [1.071, 2.889, 11.022], [14.086, 10.999, 12.619], [3.587, 0.408, 12.109], [10.212, 7.645, 5.909], [8.558, 13.192, 8.44], [4.644, 3.708, 10.669]], "Sb": [[12.46, 4.593, 1.702], [10.828, 7.158, 11.716], [9.11, 1.811, 2.901], [6.724, 0.078, 1.056], [1.703, 5.276, 7.66]], "Se": [[6.383, 8.99, 8.8], [11.279, 13.02, 8.421], [5.999, 5.769, 10.003], [13.612, 2.348, 2.126], [13.959, 0.913, 9.55], [9.215, 3.514, 10.893], [5.994, 3.208, 3.366], [3.454, 11.59, 8.004], [7.479, 11.876, 0.074], [12.067, 9.38, 9.795], [5.758, 5.46, 0.094], [5.811, 2.295, 12.539], [12.09, 2.336, 12.862], [0.111, 9.392, 10.575], [3.17, 1.87, 9.69], [5.346, 12.568, 11.336], [11.507, 8.839, 3.906], [4.526, 0.941, 6.456], [8.926, 6.036, 13.168], [3.874, 4.856, 6.007], [11.007, 2.452, 7.885], [8.884, 0.162, 12.386], [6.705, 11.804, 6.618], [8.805, 0.477, 5.992], [1.693, 12.851, 11.193], [10.511, 0.022, 1.494], [9.059, 11.463, 3.518], [2.778, 12.132, 4.393], [8.273, 8.362, 1.851], [2.449, 1.909, 3.639], [2.729, 7.88, 14.044], [5.921, 13.712, 3.486], [7.638, 7.917, 5.262], [8.64, 11.414, 10.379], [1.565, 1.885, 13.301], [12.987, 9.401, 0.624], [13.795, 10.441, 6.495], [6.101, 8.818, 12.967], [13.523, 5.486, 13.672], [10.691, 3.214, 4.34], [13.273, 12.319, 3.247], [5.112, 10.449, 2.579], [0.162, 5.913, 3.163], [9.054, 3.34, 0.787], [1.564, 11.769, 0.269], [4.626, 6.881, 3.379], [3.011, 7.874, 6.828], [10.043, 9.436, 12.729], [9.466, 7.033, 9.449], [2.705, 5.278, 11.538], [6.958, 0.994, 9.044], [10.01, 9.833, 7.392], [13.618, 4.599, 9.905], [4.209, 13.845, 0.555], [3.34, 9.184, 10.685], [1.64, 9.289, 3.251], [0.59, 14.13, 6.402], [0.477, 3.281, 6.449], [13.72, 7.012, 7.044], [7.931, 4.522, 7.138], [12.021, 12.593, 12.133], [11.822, 5.696, 6.497], [2.728, 4.082, 1.238]]}}, "structure_relaxed_by_dft": {"cubic_cell_side_angstrom": 14.209, "positions_angstrom": {"Ge": [[0.471, 12.196, 5.109], [11.491, 0.766, 10.084], [4.984, 11.456, 13.686], [7.408, 10.555, 2.041], [7.767, 12.947, 4.726], [0.264, 10.708, 1.923], [5.961, 6.167, 7.149], [3.433, 11.625, 10.387], [11.374, 1.127, 5.625], [7.686, 1.755, 11.119], [11.08, 11.516, 10.272], [2.647, 0.188, 5.233], [13.338, 2.845, 8.344], [10.148, 1.606, 13.963], [8.234, 8.209, 13.585], [4.729, 4.964, 2.374], [4.313, 2.776, 5.068], [7.695, 9.614, 6.881], [11.496, 10.991, 5.293], [8.164, 5.015, 9.274], [3.957, 9.372, 8.361], [13.597, 0.825, 0.12], [3.397, 5.613, 13.847]], "In": [[5.184, 8.176, 1.246], [0.441, 7.305, 1.056], [13.959, 8.222, 4.721], [1.082, 2.869, 11.084], [14.085, 10.954, 12.647], [3.655, 0.45, 12.151], [10.24, 7.593, 5.936], [8.595, 13.177, 8.414], [4.657, 3.764, 10.655]], "Sb": [[12.599, 4.466, 1.765], [10.753, 7.005, 11.609], [9.071, 1.869, 2.974], [6.803, 0.06, 0.97], [1.601, 5.369, 7.814]], "Se": [[6.363, 9.127, 8.808], [11.348, 13.009, 8.38], [5.995, 5.834, 9.923], [13.693, 2.173, 2.185], [13.98, 0.913, 9.589], [9.253, 3.521, 10.776], [6.112, 3.439, 3.61], [3.368, 11.664, 8.027], [7.524, 11.837, 14.193], [12.134, 9.372, 9.793], [5.761, 5.524, 0.241], [5.877, 2.413, 12.54], [12.1, 2.37, 12.925], [0.192, 9.464, 10.522], [3.194, 1.873, 9.717], [5.413, 12.588, 11.315], [11.513, 8.842, 3.939], [4.591, 0.863, 6.462], [8.711, 6.0, 12.952], [3.805, 4.842, 6.153], [11.052, 2.397, 7.863], [8.887, 0.211, 12.436], [6.707, 11.807, 6.569], [8.811, 0.459, 5.987], [1.732, 12.917, 11.29], [10.393, 0.042, 1.52], [9.109, 11.454, 3.498], [2.73, 12.174, 4.375], [8.258, 8.328, 1.777], [2.549, 1.996, 3.702], [2.753, 7.904, 14.104], [5.997, 13.776, 3.43], [7.68, 7.893, 5.256], [8.72, 11.42, 10.371], [1.585, 1.893, 13.381], [12.981, 9.377, 0.625], [13.778, 10.513, 6.492], [6.068, 8.878, 12.947], [13.671, 5.402, 13.78], [10.763, 3.196, 4.385], [13.199, 12.312, 3.217], [5.15, 10.501, 2.555], [0.159, 5.916, 3.27], [8.992, 3.382, 0.844], [1.523, 11.802, 0.284], [4.514, 6.983, 3.489], [2.955, 7.949, 6.853], [10.075, 9.306, 12.616], [9.484, 6.97, 9.275], [2.711, 5.278, 11.625], [6.947, 0.94, 9.079], [10.028, 9.812, 7.411], [13.619, 4.591, 9.939], [4.295, 13.866, 0.511], [3.35, 9.246, 10.704], [1.645, 9.314, 3.244], [0.528, 0.014, 6.316], [0.548, 3.345, 6.52], [13.681, 7.064, 7.139], [7.778, 4.382, 7.055], [12.051, 12.583, 12.151], [11.899, 5.639, 6.499], [2.772, 4.054, 1.315]]}}, "run_times": ["melt and quench on a learned NEP in LAMMPS, and an anneal on PET-MAD-S 1.6, 6 runs (100 atoms): 748 to 1,102 s each on 4 vCPUs (AMD EPYC, Intel Xeon).", "r²SCAN+rVV10 relaxation in VASP, 6 runs (100 atoms): 547 to 1,148 s each on 16 vCPUs (AMD EPYC, Intel Xeon).", "r²SCAN response to a field in VASP, 4 runs (100 atoms): 928 to 2,407 s each on 16 vCPUs (AMD EPYC, Intel Xeon).", "r²SCAN+rVV10 force constants in VASP, 4 runs (100 atoms): 477 to 868 s each on 16 vCPUs (AMD EPYC).", "r²SCAN+rVV10 elastic constants in VASP, 6 runs (100 atoms): 812 to 1,132 s each on 16 vCPUs (AMD EPYC, Intel Xeon).", "HSE06 levels in VASP, 4 runs (100 atoms): 239 to 327 s each on 16 vCPUs (AMD EPYC, Intel Xeon).", "r²SCAN optical spectrum in VASP, 4 runs (100 atoms): 612 to 1,001 s each on 16 vCPUs (AMD EPYC, Intel Xeon)."]}